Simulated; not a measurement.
{"formula": "La3HfBi5", "space_group": "P6_3/mcm", "property": "vacancy", "of": {"defect": "Bi vacancy", "site": ["Bi", "4d", "1/3", "2/3", 0], "charge": 0}, "method": {"name": "r²SCAN+rVV10 supercell, relaxed in a fixed cell", "program": "dft", "known_error": "In 25 pure metals the vacancy's energy was 0.3 eV from the measured one on average and up to 1.1 eV off; no alloy or metallic compound was checked, and of magnetic compounds only two oxides, whose O vacancies were 0.3 and 0.9 eV too high."}, "notes": ["It is in a supercell of 54 atoms that repeats every 9.8 Å.", "Its cell was run without spin, so no moment was looked for.", "In the compound the chemical potential of Bi is at most its element's, and wherever it is lower, the vacancy costs less by as much.", "An element's sites are numbered in the order in which the structure lists them.", "The values leave out spin–orbit coupling."], "structure": {"cell": {"a": 9.812, "c": 6.507}, "sites": [["La", "6g", 0.3811, 0, 0.25], ["Hf", "2b", 0, 0, 0], ["Bi", "4d", "1/3", "2/3", 0], ["Bi", "6g", 0.7416, 0, 0.25]], "relaxed_in": "r²SCAN+rVV10", "starting_structure": "a measured one from the Crystallography Open Database"}, "values": {"formation_energy_with_its_atom_put_in_its_element_eV": 1.7, "the_same_with_no_atom_moved_eV": 1.95, "element_as": "rhombohedral Bi (space group R-3m)", "change_of_net_moment_muB": null}, "ground_state": {"method": "r²SCAN+rVV10", "program": "dft", "energy_above_hull_meV_per_atom": 0, "magnetic_order": "none"}, "notes_on_the_results": {"notes": ["Of the sites that DFT relaxed, the cheapest is Bi1. The energy with no atom moved is rough, since it adds the gain by relaxing as found on the relaxation's coarser k-points.", "Relaxing moves the nearest atoms: 2 Bi by 0.15 Å inwards; 6 La by 0.12 Å outwards.", "The final run's finer k-points lowered the vacancy's energy by 0.11 eV, which is included. A learned potential (PET-OMat) gave DFT its first guesses, and found no other low minimum by pushing the atoms around this vacancy. Also relaxed: Bi2, 0.52 eV higher (its largest move is Hf's 0.15 Å). That comparison is only on the relaxation's coarser k-points."]}, "run_times": {"this_property": ["The learned potential PET-OMat, relaxations of a supercell with a vacancy (53 atoms, 2 defect positions): 46 s on 16 vCPUs (AMD EPYC).", "r²SCAN+rVV10 relaxation in a fixed cell, 3 runs (18 k-points): from 84 s (54 atoms, 4 steps) to 2.9 min (53 atoms, 7 steps) on 16 vCPUs (Intel Xeon), summing to 6.0 min.", "r²SCAN+rVV10 single point, 2 runs (18 atoms): 22 s (54 k-points) and 46 s (324 k-points) on 4 vCPUs.", "r²SCAN+rVV10 single point, 3 runs (53 atoms): from 84 s (18 k-points) to 2.7 min (108 k-points) on 16 vCPUs (Intel Xeon), summing to 5.5 min.", "Together these used 3.4 vCPU-hours.", "Its runs, timed or not, include those on the perfect crystal, but not any shared ones behind its element's energy."]}}